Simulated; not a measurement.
{"series": "Ions by the loss of Cl from GaCl(NMe2)ₙ, in the gas", "what_changes": "the number of NMe2 ligands, n", "about": "These values are gathered from the members' own records, and the series may have further members that aren't given here. A pair of members is compared in the methods that have both. The methods disagree on it if two put it in opposite orders, each by more than any stated margin, and it's otherwise too close to tell if one is within that margin. Signs are counted likewise. A percentage is null where the mean size is within the margin. Agreement between methods doesn't show that they're right.", "quantities": [{"quantity": "the threshold at 0 K of dissociative attachment, with the electron on what is lost, in eV", "methods_and_checks": ["A threshold is the least energy that an electron has to bring for the parts at rest, with no barrier or resonance calculated, and a negative one means that the step gives out energy. Single points in PySCF, in a triple-zeta basis with diffuse functions (quadruple zeta for CCSD(T)), on ωB97X-D3(BJ) structures, with a shared spin–orbit shift and, unless the value is vertical, zero-point energy. A member may never have been made. Each ion has the lowest form that any start reached. Other isomers weren't searched for, and may lie lower. Thresholds of attachment aren't checked against measurements."], "members": [{"member": "e⁻ + GaCl → Ga + Cl⁻", "ωB97M-V": 1.17, "PBE0-D3(BJ)": 1.21, "r²SCAN-D4": 1.23, "B2GP-PLYP-D3(BJ)": 1.23, "CCSD(T)": 1.19}, {"member": "e⁻ + GaCl(NMe2) → Ga(NMe2) + Cl⁻", "ωB97M-V": -1.16, "PBE0-D3(BJ)": -0.98, "r²SCAN-D4": -0.91, "B2GP-PLYP-D3(BJ)": -1.05, "CCSD(T)": -1.1}, {"member": "e⁻ + GaCl(NMe2)2 → Ga(NMe2)2 + Cl⁻", "ωB97M-V": 0.99, "PBE0-D3(BJ)": 0.97, "r²SCAN-D4": 0.88, "B2GP-PLYP-D3(BJ)": 1.03}], "agreement": {"margin": 0.05, "all methods": {"on_each_member's_sign": {"agree": 3, "disagree": 0}, "on_each_pair's_order": {"agree": 3, "disagree": 0}}, "PBE0-D3(BJ) against ωB97M-V": {"on_each_member's_sign": {"agree": 3, "disagree": 0}, "on_each_pair's_order": {"agree": 3, "disagree": 0}, "mean_difference": 0.0667, "mean_absolute_difference_as_percent_of_the_mean_size": 7.2, "mean_absolute_difference_in_changes_between_members_as_percent_of_their_mean_size": 8.6}, "r²SCAN-D4 against ωB97M-V": {"on_each_member's_sign": {"agree": 3, "disagree": 0}, "on_each_pair's_order": {"agree": 3, "disagree": 0}, "mean_difference": 0.0667, "mean_absolute_difference_as_percent_of_the_mean_size": 12.7, "mean_absolute_difference_in_changes_between_members_as_percent_of_their_mean_size": 15.5}, "B2GP-PLYP-D3(BJ) against ωB97M-V": {"on_each_member's_sign": {"agree": 3, "disagree": 0}, "on_each_pair's_order": {"agree": 3, "disagree": 0}, "mean_difference": 0.07, "mean_absolute_difference_as_percent_of_the_mean_size": 6.3, "mean_absolute_difference_in_changes_between_members_as_percent_of_their_mean_size": 3.0}, "CCSD(T) against ωB97M-V": {"on_each_member's_sign": {"agree": 2, "disagree": 0}, "on_each_pair's_order": {"agree": 1, "disagree": 0}, "mean_difference": 0.04, "mean_absolute_difference_as_percent_of_the_mean_size": 3.4, "mean_absolute_difference_in_changes_between_members_as_percent_of_their_mean_size": 1.7}}}, {"quantity": "the threshold at 0 K of dissociative ionisation, in eV", "methods_and_checks": ["A threshold is the least energy that an electron has to bring for the parts at rest, with no barrier or resonance calculated, and a negative one means that the step gives out energy. Single points in PySCF, in a triple-zeta basis with diffuse functions (quadruple zeta for CCSD(T)), on ωB97X-D3(BJ) structures, with a shared spin–orbit shift and, unless the value is vertical, zero-point energy. A member may never have been made. Each ion has the lowest form that any start reached. Other isomers weren't searched for, and may lie lower. The check that follows covers only the members that are marked as within it. On 16 measured thresholds of dissociative ionisation (of halomethanes, three hydrides and three carbonyls), ωB97M-V is off by a mean of 0.25 eV (2.1%), which passes the limit of 3% that was set beforehand, as do its trends."], "members": [{"member": "e⁻ + GaCl → Ga⁺ + Cl + 2 e⁻", "ωB97M-V": 10.67, "PBE0-D3(BJ)": 10.77, "r²SCAN-D4": 10.96, "B2GP-PLYP-D3(BJ)": 10.69, "CCSD(T)": 10.69}, {"member": "e⁻ + GaCl(NMe2) → Ga(NMe2)⁺ + Cl + 2 e⁻", "ωB97M-V": 9.79, "PBE0-D3(BJ)": 9.83, "r²SCAN-D4": 9.99, "B2GP-PLYP-D3(BJ)": 9.89, "CCSD(T)": 9.95}, {"member": "e⁻ + GaCl(NMe2)2 → Ga(NMe2)2⁺ + Cl + 2 e⁻", "ωB97M-V": 10.77, "PBE0-D3(BJ)": 10.72, "r²SCAN-D4": 10.77, "B2GP-PLYP-D3(BJ)": 10.68}], "agreement": {"margin": 0.05, "all methods": {"on_each_member's_sign": {"agree": 3, "disagree": 0}, "on_each_pair's_order": {"agree": 2, "disagree": 1}}, "PBE0-D3(BJ) against ωB97M-V": {"on_each_member's_sign": {"agree": 3, "disagree": 0}, "on_each_pair's_order": {"agree": 2, "disagree": 0, "too_close_to_tell": 1}, "mean_difference": 0.03, "mean_absolute_difference_as_percent_of_the_mean_size": 0.6, "mean_absolute_difference_in_changes_between_members_as_percent_of_their_mean_size": 15.3}, "r²SCAN-D4 against ωB97M-V": {"on_each_member's_sign": {"agree": 3, "disagree": 0}, "on_each_pair's_order": {"agree": 2, "disagree": 1}, "mean_difference": 0.163, "mean_absolute_difference_as_percent_of_the_mean_size": 1.6, "mean_absolute_difference_in_changes_between_members_as_percent_of_their_mean_size": 29.6}, "B2GP-PLYP-D3(BJ) against ωB97M-V": {"on_each_member's_sign": {"agree": 3, "disagree": 0}, "on_each_pair's_order": {"agree": 2, "disagree": 0, "too_close_to_tell": 1}, "mean_difference": 0.01, "mean_absolute_difference_as_percent_of_the_mean_size": 0.7, "mean_absolute_difference_in_changes_between_members_as_percent_of_their_mean_size": 19.4}, "CCSD(T) against ωB97M-V": {"on_each_member's_sign": {"agree": 2, "disagree": 0}, "on_each_pair's_order": {"agree": 1, "disagree": 0}, "mean_difference": 0.09, "mean_absolute_difference_as_percent_of_the_mean_size": 0.9, "mean_absolute_difference_in_changes_between_members_as_percent_of_their_mean_size": 15.9}}}, {"quantity": "the threshold at 0 K of dissociative attachment, with the electron on what remains, in eV", "methods_and_checks": ["A threshold is the least energy that an electron has to bring for the parts at rest, with no barrier or resonance calculated, and a negative one means that the step gives out energy. Single points in PySCF, in a triple-zeta basis with diffuse functions (quadruple zeta for CCSD(T)), on ωB97X-D3(BJ) structures, with a shared spin–orbit shift and, unless the value is vertical, zero-point energy. A member may never have been made. Each ion has the lowest form that any start reached. Other isomers weren't searched for, and may lie lower. Thresholds of attachment aren't checked against measurements."], "members": [{"member": "e⁻ + GaCl → Ga⁻ + Cl", "note": "One determinant may give only part of the spin–orbit lowering of the free Ga⁻, so thresholds that produce it may be too high.", "ωB97M-V": 4.58, "PBE0-D3(BJ)": 4.4, "r²SCAN-D4": 4.38, "B2GP-PLYP-D3(BJ)": 4.57, "CCSD(T)": 4.46}, {"member": "e⁻ + GaCl(NMe2)2 → Ga(NMe2)2⁻ + Cl", "ωB97M-V": 2.89, "PBE0-D3(BJ)": 2.93, "r²SCAN-D4": 2.88, "B2GP-PLYP-D3(BJ)": 2.97}], "agreement": {"margin": 0.05, "all methods": {"on_each_member's_sign": {"agree": 2, "disagree": 0}, "on_each_pair's_order": {"agree": 1, "disagree": 0}}, "PBE0-D3(BJ) against ωB97M-V": {"on_each_member's_sign": {"agree": 2, "disagree": 0}, "on_each_pair's_order": {"agree": 1, "disagree": 0}, "mean_difference": -0.07, "mean_absolute_difference_as_percent_of_the_mean_size": 2.9, "mean_absolute_difference_in_changes_between_members_as_percent_of_their_mean_size": 13.0}, "r²SCAN-D4 against ωB97M-V": {"on_each_member's_sign": {"agree": 2, "disagree": 0}, "on_each_pair's_order": {"agree": 1, "disagree": 0}, "mean_difference": -0.105, "mean_absolute_difference_as_percent_of_the_mean_size": 2.8, "mean_absolute_difference_in_changes_between_members_as_percent_of_their_mean_size": 11.2}, "B2GP-PLYP-D3(BJ) against ωB97M-V": {"on_each_member's_sign": {"agree": 2, "disagree": 0}, "on_each_pair's_order": {"agree": 1, "disagree": 0}, "mean_difference": 0.035, "mean_absolute_difference_as_percent_of_the_mean_size": 1.2, "mean_absolute_difference_in_changes_between_members_as_percent_of_their_mean_size": 5.3}}}]}